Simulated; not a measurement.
{"formula": "SrAg2InGe", "space_group": "Imm2", "property": "surface energy and work function", "of": {"face": "(1 0 3)", "terminations": ["In, with Ge at 0.19 Å beneath it as cut", "2 Ag, with Sr at 0.49 Å beneath it as cut"]}, "method": {"name": "r²SCAN on a slab", "program": "dft", "known_error": "In our r²SCAN tests, work functions were 0.2 eV too low on average and up to 0.7 (37 faces of 16 crystals), and five elements' mean surface energies within 21% of measurement; compounds' are untested."}, "notes": ["The surface stress is rough: in our test on one face of a metal, it went from 0.8 to 1.9 N/m with the mesh and the thickness.", "The slab's two sides differ, so its energy and stress are their means, and any pair of numbers is in the order of the terminations.", "The slab is bare and stoichiometric. A learned potential (PET-OMat) chose its cut and starting positions, from which r²SCAN relaxed it, with its middle held. A reconstruction may have been missed, and no other thickness was tried."], "structure": {"cell": {"a": 4.342, "b": 4.557, "c": 11.819}, "sites": [["Sr", "2a", 0, 0, 0], ["Ag", "2a", 0, 0, 0.3858], ["Ag", "2b", 0, 0.5, 0.7259], ["In", "2b", 0, 0.5, 0.2476], ["Ge", "2a", 0, 0, 0.6033]], "relaxed_in": "r²SCAN", "starting_structure": "a calculated one from the Alexandria database", "slab": {"atoms": 25, "thickness_A": 14.6, "surface_cell": {"a": 4.56, "b": 9.08, "gamma": 104.5}}}, "values": {"mean_surface_energy_J_per_m2": 0.71, "work_function_eV": [3.72, 3.66], "mean_tensile_surface_stress_averaged_over_directions_N_per_m": 0.1, "outer_atoms_move_out_from_slab_middle_A": [{"In": -0.12}, {"Ag": -0.25}]}, "ground_state": {"method": "r²SCAN", "program": "dft", "energy_above_hull_meV_per_atom": 21, "magnetic_order": "none"}, "notes_on_the_results": {"notes": ["The cut breaks 7.5 Sr–Ag (3.42 to 3.44 Å), 7.5 Sr–In (3.69 to 3.71 Å), 5.0 Ag–In (3.16 Å), 5.0 Sr–Ge (3.38 Å), 2.5 Ag–Ag (2.88 Å), 2.5 Ag–Ge (2.57 Å) and 2.5 In–Ge (2.76 Å) bonds per nm², besides 5.0 Sr–Ag (3.96 Å) contacts, for the two new faces together.", "Another cut of this face gives 0.8 J/m², as the mean of its two sides."]}, "run_times": {"this_property": ["The learned potential PET-OMat, first guess at the structure, which DFT may not use (5 atoms): 9 s on 4 vCPUs (Intel Xeon).", "The learned potential PET-OMat, screening and relaxations of candidate slabs, 3 runs (at most 112 atoms): from 27 s (1 face) to 2.8 min (12 faces) on 16 vCPUs, summing to 3.8 min.", "r²SCAN relaxation in a fixed cell, 6 runs (cell with vacuum): from 41 s (15 atoms, 72 k-points, 4 steps) to 3.6 min (50 atoms, 16 k-points, 6 steps) on 16 vCPUs (Intel Xeon), summing to 12 min.", "r²SCAN single point, 10 runs: from 14 s (5 atoms, 2,704 k-points) to 6.7 min (40 atoms, 63 k-points, cell with vacuum) on 16 vCPUs, summing to 18 min.", "r²SCAN single point, 2 runs (5 atoms): 2.1 min (1,656 k-points) and 2.2 min (1,716 k-points) on 4 vCPUs (Intel Xeon).", "Together these used 9.3 vCPU-hours.", "These runs were for 6 cuts of its faces together."]}}